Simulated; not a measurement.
{"formula": "Ba2SeO5", "space_group": "I4mm", "property": "band gap under pressure", "method": {"name": "r²SCAN, from cells of slightly less and more volume with the shape and atoms relaxed, at 0 K", "program": "dft", "known_error": "In our tests of r²SCAN on nine mostly stiff crystals without moments, the gap's dE/d ln V was on average 1.0 eV from the measured one and its dE/dP 7 meV per GPa, though a soft crystal's error per GPa can be many times that."}, "notes": ["The remaining notes are on the crystal's structure and ground state.", "The gap in r²SCAN is typically 20 to 30% too narrow, by our tests."], "caution": "Some of these results are doubtful; see the notes after them.", "structure": {"cell": {"a": 5.99, "c": 7.648}, "sites": [["Ba", "4b", 0, 0.5, 0], ["Se", "2a", 0, 0, 0.2294], ["O", "2a", 0, 0, 0.0107], ["O", "8c", 0.2044, 0.2044, 0.2781]], "relaxed_in": "r²SCAN", "starting_structure": "a calculated one from the Alexandria database"}, "values": {"gap_slope_with_pressure_meV_per_GPa": 7.4, "gap_slope_with_log_volume_eV": -0.42, "least_direct_gap_slope_with_log_volume_eV": -0.42, "hydrostatic_bulk_modulus_GPa": 57.2}, "ground_state": {"method": "r²SCAN", "program": "dft", "energy_above_hull_meV_per_atom": 28, "band_gap_eV": 2.6, "magnetic_order": "none"}, "notes_on_the_results": {"notes": ["With 2% less and more volume (steps of 0.02 in ln V), and the shape and atoms relaxed, the pressure changes by +1.21 and −1.08 GPa, which is a bulk modulus of 57.2 GPa. Each 1% of volume changes a by 0.31% and c by 0.38%.", "The r²SCAN gap changes by +9 meV when squeezed and by −8 meV when stretched, so dE/d ln V is −0.42 eV and dE/dP is 7.4 meV per GPa.", "The gap stays direct, so the least direct gap has nearly the same slope.", "In this method a strain lowers the structure's energy, so it is mechanically unstable, and these results are for it with its symmetry kept.", "A slope of under 1 eV in the volume is within the method's error, so even its sign is unsure."]}, "run_times": {"this_property": ["r²SCAN relaxation in a fixed cell, 5 runs (8 atoms, 7×7×7 k-mesh): from 10 s (1 step) to 32 s (4 steps) on 4 vCPUs, summing to 1.8 min.", "r²SCAN single point with band energies, 3 runs (8 atoms, 75 k-points, bands at 37 k-points): 9 to 11 s each on 4 vCPUs (AMD EPYC), summing to 29 s.", "Together these used 9.0 vCPU-minutes."]}}